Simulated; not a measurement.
{"formula": "Sc3PdZn8", "space_group": "R3m", "property": "relaxed structure and formation energy", "method": {"name": "r²SCAN", "program": "dft", "known_error": "On alloys and other crystals with few anions or none in our tests, it missed measured formation enthalpies by 0.05 eV per atom and volumes by 1.5% on average. Its competing phases and elements may have used any of our builds. Put on one zero, their energies agreed within 0.13 meV per atom in nine of ten, but about one magnetic run in fifty ended in another state."}, "notes": ["A learned potential took the relaxation's first steps, and DFT finished it. No distortion of lower symmetry was looked for, except any that an order of spins or orbitals brings, so the crystal may be unstable against one.", "The hull is built from a list of measured and predicted phases of these elements, in the same method. Most of those were relaxed by a learned potential and then loosely by DFT, which in a few left the potential's cell as it was.", "In our tests the cohesive energies of 22 transition metals missed by 0.4 eV per atom on average, and a compound carries its elements' errors in proportion.", "The states at the Fermi level are averaged over about 0.1 eV.", "A label such as Sc1 counts that element's sites, in the structure's order.", "The formation energy is relative to hcp Sc (ferromagnetic in r²SCAN, unlike the real metal; the moments lower that metal by about 40 meV per Sc atom), fcc Pd (ferromagnetic in r²SCAN, unlike the real metal; the moments lower that metal by about 10 meV per Pd atom) and hcp Zn.", "Our list of phases has no other structure of this formula, so none was compared."], "values": {"formation_energy_eV_per_atom": -0.42, "energy_above_hull_meV_per_atom": 16, "cohesive_energy_eV_per_atom": 2.75, "band_gap_eV": 0.0, "states_at_fermi_level_per_eV_per_atom": 0.5, "unenhanced_sommerfeld_coefficient_mJ_per_K2_per_mol_of_atoms": 1.17, "density_g_per_cm3": 6.72, "volume_Å3_per_atom": 15.75, "magnetic_order": "none", "dimensions_of_bonding": 3, "is_polar": true, "nearest_neighbours_Å": {"Zn–Zn": 2.53, "Sc–Pd": 2.9, "Sc–Zn": 2.92}, "neighbours": {"Sc1": "12 Zn (3 at 2.93, 3 at 2.98 and 6 at 3.02 Å), 3 Pd at 3.13 Å and 1 Sc at 3.17 Å", "Sc2": "12 Zn (6 at 2.98, 3 at 3.00 and 3 at 3.08 Å) and 4 Sc (1 at 3.17 and 3 at 3.21 Å)", "Sc3": "1 Pd at 2.90 Å, 12 Zn (6 at 2.92, 3 at 3.02 and 3 at 3.19 Å) and 3 Sc at 3.21 Å", "Pd": "4 Sc (1 at 2.90 and 3 at 3.13 Å) and 12 Zn (6 at 2.94, 3 at 3.00 and 3 at 3.06 Å)", "Zn1": "6 Zn (3 at 2.53 and 3 at 2.56 Å), 3 Sc at 2.98 Å and 3 Pd at 3.00 Å [icosahedron]", "Zn2": "6 Zn (3 at 2.57 and 3 at 2.60 Å) and 6 Sc (3 at 3.00 and 3 at 3.02 Å) [icosahedron]", "Zn3": "6 Zn at 2.53 to 2.57 Å, 4 Sc (2 at 2.92, 1 at 2.93 and 1 at 3.08 Å) and 2 Pd at 2.94 Å [icosahedron]", "Zn4": "6 Zn at 2.54 to 2.60 Å, 5 Sc (2 at 2.98, 2 at 3.02 and 1 at 3.19 Å) and 1 Pd at 3.06 Å [icosahedron]"}, "lowest_mixture_of_other_formulas": [{"formula": "ScZn3", "space_group": "Pnma", "share_of_atoms": 0.733, "formation_energy_eV_per_atom": -0.359, "structure_is_by_analogy": true}, {"formula": "ScPdZn", "space_group": "Cmcm", "share_of_atoms": 0.2, "formation_energy_eV_per_atom": -0.739, "structure_is_from": "the Materials Project"}, {"formula": "PdZn3", "space_group": "I4/mmm", "share_of_atoms": 0.067, "formation_energy_eV_per_atom": -0.376, "structure_is_from": "the Materials Project"}], "energy_above_that_mixture_meV_per_atom": 16}, "structure": {"cell": {"a": 5.093, "c": 25.237}, "sites": [["Sc", "3a", 0, 0, 0], ["Sc", "3a", 0, 0, 0.1255], ["Sc", "3a", 0, 0, 0.5097], ["Pd", "3a", 0, 0, 0.6244], ["Zn", "3a", 0, 0, 0.3145], ["Zn", "3a", 0, 0, 0.8161], ["Zn", "9b", 0.1665, 0.8335, 0.8996], ["Zn", "9b", 0.1671, 0.8329, 0.3976]], "relaxed_in": "r²SCAN", "before_relaxation": {"source": "a calculated one from the Alexandria database", "space_group": "R3m", "cell": {"a": 5.159, "c": 25.394}, "sites": [["Sc", "3a", 0, 0, 0], ["Sc", "3a", 0, 0, 0.1244], ["Sc", "3a", 0, 0, 0.5089], ["Pd", "3a", 0, 0, 0.6244], ["Zn", "3a", 0, 0, 0.3143], ["Zn", "3a", 0, 0, 0.8152], ["Zn", "9b", 0.1664, 0.8336, 0.899], ["Zn", "9b", 0.1672, 0.8328, 0.3971]]}}, "notes_on_the_results": {"notes": ["No lower state came from starting with parallel or opposed spins. The first, coarse run had moments, which died in the relaxation."]}, "run_times": {"relaxation_and_ground_state": ["The learned potential PET-MAD, first guess at the structure, which DFT may not use (12 atoms): 13 s on 4 vCPUs (AMD EPYC).", "r²SCAN single point, 8 runs (12 atoms): from 13 s (196 k-points, light settings) to 31 s (500 k-points) on 4 vCPUs (AMD EPYC), summing to 3.1 min.", "r²SCAN single point, 4 runs (24 atoms, spin-polarised, light settings): from 21 s (98 k-points) to 76 s (128 k-points) on 16 vCPUs (AMD EPYC), summing to 3.1 min.", "r²SCAN relaxation, 2 runs (12 atoms, 242 k-points, spin-polarised, 5 steps): 31 s each on 16 vCPUs (AMD EPYC).", "r²SCAN single point with band energies (12 atoms, 256 k-points, bands at 150 k-points): 15 s on 16 vCPUs (AMD EPYC).", "Together these used 84 vCPU-minutes."]}}